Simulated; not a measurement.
{"formula": "MnIr8", "space_group": "I4/mmm", "property": "magnetic moments under pressure", "method": {"name": "r²SCAN, from cells of slightly less and more volume with the shape and atoms relaxed, at 0 K", "program": "dft", "known_error": "In our tests of r²SCAN on three strongly magnetic metals, the net moment's fall with pressure was within 12% of the measured one in two of them, but three times too small in YFe₂, and in 29 crystals whose d ln m/d ln V was 1 or more, another meta-GGA found no magnetic order in half, and typically differed by a factor of two in the rest."}, "notes": ["The values leave out spin–orbit coupling.", "The remaining notes are on the crystal's structure and ground state.", "r²SCAN can give a metal moments that are too large, or that the real one lacks, and can choose the wrong order."], "structure": {"cell": {"a": 8.134, "c": 3.831}, "sites": [["Mn", "2a", 0, 0, 0], ["Ir", "8h", 0.3346, 0.3346, 0], ["Ir", "8i", 0.3329, 0, 0]], "relaxed_in": "r²SCAN", "starting_structure": "a calculated one from the Alexandria database"}, "values": {"log_moment_slope_with_log_volume": 1.85, "hydrostatic_bulk_modulus_GPa": 328}, "ground_state": {"method": "r²SCAN", "program": "dft", "energy_above_hull_meV_per_atom": 26, "magnetic_order": "ferromagnetic"}, "notes_on_the_results": {"notes": ["With 2% less and more volume (steps of 0.02 in ln V), and the shape and atoms relaxed, in the same magnetic order, the pressure changes by +6.90 and −6.24 GPa, which is a bulk modulus of 328 GPa. Each 1% of volume changes a by 0.34% and c by 0.32%.", "The integral of the spin density's size, which is 0.64 μB per atom, changes by −3.75% when squeezed and by +3.66% when stretched, so d ln m/d ln V is 1.85. The net moment changes by −0.010 and +0.004 μB per formula unit."]}, "run_times": {"this_property": ["r²SCAN relaxation in a fixed cell, 5 runs (9 atoms, 648 k-points, spin-polarised): from 15 s (2 steps) to 26 s (3 steps) on 16 vCPUs (AMD EPYC), summing to 1.7 min."]}}